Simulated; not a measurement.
{"formula": "MnVF5", "space_group": "C2/c", "property": "band gap", "method": {"name": "HSE06, without phonons or spin–orbit coupling", "program": "dft", "known_error": "In our tests on 44 magnetic insulators of 3d metals, HSE06 missed the measured gap, mostly an edge of absorption, by 0.7 eV on average, and was usually too wide."}, "notes": ["Excitations within a partly filled d shell can absorb light far below this gap.", "Coordinates of k are in the reciprocal axes of the conventional cell.", "The remaining notes are on the crystal's structure and ground state.", "r²SCAN+U can choose the wrong magnetic order, or give one to a crystal that really has none."], "structure": {"cell": {"a": 8.726, "b": 6.284, "c": 7.536, "beta": 115.94}, "sites": [["Mn", "4e", 0, 0.4613, 0.25], ["V", "4a", 0, 0, 0], ["F", "4e", 0, 0.1075, 0.25], ["F", "8f", 0.0199, 0.2995, 0.9612], ["F", "8f", 0.2404, 0.0318, 0.6297]], "relaxed_in": "r²SCAN+U (U = 1.7 eV on Mn and 1 eV on V)", "starting_structure": "a calculated one from the Alexandria database"}, "values": {"band_gap_eV": 3.45, "gap_type": "direct", "valence_top_at": "zone-boundary point k = (0.5, 0.5, 0)", "conduction_bottom_at": "zone-boundary point k = (0.5, 0.5, 0)", "least_direct_gap_eV": 3.45, "sizes_of_the_largest_moments_within_atomic_spheres_μB": {"Mn": 4.21, "V": 1.54}}, "ground_state": {"method": "r²SCAN+U", "program": "dft", "energy_above_hull_meV_per_atom": 6, "band_gap_eV": 1.66, "magnetic_order": "ferromagnetic"}, "notes_on_the_results": {"notes": ["Both edges belong to the majority spin.", "The valence bands are as high at a point near k = (0.5, 0, 0), to within 0.01 eV."]}, "run_times": {"this_property": ["HSE06 single point with band energies (14 atoms, 45 k-points, bands at 7 k-points, spin-polarised): 79 s on 16 vCPUs (AMD EPYC)."]}}